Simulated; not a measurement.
{"formula": "ZrTi5C3", "space_group": "C2/m", "property": "orbital make-up of the electronic states", "method": {"name": "r²SCAN, with Löwdin's projections of the states", "program": "our DFT code", "known_error": "In our tests on 61 crystals, our DFT code and VASP agreed within 0.05 eV on a centre and 1 point on a share nine times in ten, but another choice of orbitals often changes a share by 10 to 60% of itself, and typically moves a centre by 0.1 eV, or by 0.3 for an early metal's d and 0.7 for a metal's p."}, "notes": ["Our DFT code projects the states on free atoms' orbitals, made orthogonal by Löwdin's method, and our own script averages over energy, so counts and shares are approximate.", "A shell's centre is the mean energy of the middle 80% of its filled states, over all its element's atoms, and its marks are the means around their 10% and 90% points. Its count includes its share of the bonds, so a formally empty shell has one too.", "Energies are from the Fermi level, and states are counted down to −17 eV. A shell may have gaps between its marks, so its centre is a mean and needn't be a level. Weight in a distant band can pull a mark far out, and the centre too.", "Densities of states are of both spins, and are converged to about 5%, except beside narrow peaks and in dips. Those at the Fermi level are averaged over about 0.1 eV, so beside a steep edge they take in its tail.", "The rest of the states lies in shells that aren't named, such as most elements' outer s, or in no orbital, as between the atoms. Most metals' empty p shells aren't projected on, so their neighbours' counts and shares take in part of that weight."], "structure": {"cell": {"a": 9.764, "b": 7.067, "c": 8.028, "beta": 115.85}, "sites": [["Zr", "4i", 0.105, 0, 0.3057], ["Ti", "4g", 0, 0.3004, 0], ["Ti", "4i", 0.2354, 0, 0.0311], ["Ti", "4i", 0.431, 0, 0.6335], ["Ti", "8j", 0.1652, 0.2004, 0.6723], ["C", "2a", 0, 0, 0], ["C", "2c", 0, 0, 0.5], ["C", "4i", 0.3339, 0, 0.8338], ["C", "4i", 0.344, 0, 0.3319]], "relaxed_in": "r²SCAN", "starting_structure": "a calculated one from the Alexandria database"}, "values": {"filled_shells": {"Zr 4d": {"electrons_per_atom": 3.1, "centre_eV": -2.19, "lower_mark_eV": null, "upper_mark_eV": -0.4}, "Ti 3d": {"electrons_per_atom": 2.8, "centre_eV": -1.75, "lower_mark_eV": -5.5, "upper_mark_eV": -0.3}, "C 2p": {"electrons_per_atom": 3.4, "centre_eV": -3.25, "lower_mark_eV": -4.6, "upper_mark_eV": -2.0}}, "states_at_the_fermi_level_per_eV_per_atom": 0.6, "mean_states_per_eV_per_atom_in_ranges_from_the_fermi_level": {"−1.5 to 0 eV": 0.83, "−0.3 to 0 eV": 0.63, "0 to 0.3 eV": 0.59, "0 to 1.5 eV": 0.58}, "shares_at_the_fermi_level_percent": {"Ti 3d": 79, "Zr 4d": 11, "C 2p": 3, "the rest": 7}, "states_at_the_fermi_level_per_eV_per_atom_of_its_element": {"Zr 4d": 0.58, "Ti 3d": 0.86, "C 2p": 0.056}}, "ground_state": {"method": "r²SCAN", "program": "our DFT code", "energy_above_hull_meV_per_atom": 71, "magnetic_order": "none"}, "notes_on_the_results": {"notes": ["Part of Zr 4d lies far down, among the s bands, which pull its lower mark down to −7.0 eV, so that isn't given as a value.", "Within 1.5 eV of the Fermi level the density of states, per eV and atom and averaged over about 0.1 eV, is highest (1.32) at −0.70 eV. It stays above half of that from −1.18 to −0.23 eV. Within 1.5 eV of the Fermi level it is lowest (0.24) at the lower end of that range."]}, "run_times": {"this_property": ["Our DFT code, r²SCAN single point with density of states (18 atoms, 245 k-points, 1,296-point k-mesh for the density of states): 59 s on 16 vCPUs (AMD EPYC)."]}}